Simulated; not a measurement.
{"defect": "a dangling bond on C, backed by three C (a C on a Si site of the top layer)", "passivant": "NH₂", "place": "1.1 Å into the 4H-SiC from interface 1, the Si face, (0001), of 4H-SiC under SiO₂", "stack": "SiO₂ on the polar faces of 4H-SiC (model 4)", "series": ["one dangling bond's passivants (at H183, a dangling bond on C, backed by three C (a C on a Si site of the top layer)) in a stack of SiO₂ on the polar faces of 4H-SiC (model 4), by the passivant"], "model": "The clean cell has 280 atoms and is 11.1 × 11.1 Å in the plane. It repeats 15 Å of 4H-SiC and 11 Å of amorphous SiO₂, with no vacuum. In the plane the 4H-SiC has r²SCAN's lattice constant (a = 3.078 Å). The film is one small, fully bonded network of about 2.3 g/cm³, which stands in for the glass. Interface 1 has 11 Si–O bonds to the film, with one C adatom on a hollow between three Si (the H3 site) and one C atom on a Si site of the top plane. Interface 2 has six C–Si and three C–O bonds to the film. The cell is one of 48 networks that were annealed by switching bonds under a model of springs, with eight H atoms on chosen sorts of site. The learned potential PET-MAD relaxed the lowest, and r²SCAN chose among eight for a low energy, a clean gap, a small field in the channel and a usual density. The cell was aged until 47 anneals and pushes with PET-MAD proposed nothing that r²SCAN put 0.01 eV lower. r²SCAN then relaxed its atoms and its period. A real interface has many local structures, and this is only one.", "method": "Plane-wave PAW DFT in our DFT code, with waves that fade out about a cutoff of 510 eV and end at 561, the one k-point (¼, ¼, ¼) and 0.01 eV of Gaussian smearing. The meta-GGA r²SCAN and the screened hybrid HSE06 each relaxed all the atoms, at a fixed lattice. The learned potential PET-MAD, which knows no charge, relaxed 11 starts of the bare defect and 60 with the passivant, and proposed their forms. Rough neutral single points, and then the relaxed states' orbitals, suggested which charges could be stable with the Fermi level between about -1.6 and 4.7 eV on HSE06's scale below. No charge past ±4 was tried, nor past ±2 in a cell that differs from the clean one only by an O atom or an added H. r²SCAN relaxed the likeliest forms, and any that were built by rule, with the charge +1, 0 or −1 when bare and +2, +1 or 0 with the passivant. In each charge that the passivated one held, it also relaxed any new form among the lowest two that another learned potential found from those forms and 32 or more distortions. For the passivated defect that search had two rounds, whose starts and forms are counted together, repeats included. The second had more and other distortions, and handed up to twice as many forms to r²SCAN. HSE06 relaxed the lowest of them, and further starts. Each charge's lowest state was then solved again with a free spin and a search for lower electronic states. A charge counts only if it stays at the defect, and its periodic images are removed by this study's own solution of Komsa and Pasquarello's model for layered dielectrics. The single points are only of the charges that HSE06 holds. So small a cell can't show a shallow level. A layer's band edges are calculated apart, in the same functional on a k-mesh, and lined up by the potential at its inner atoms. They are the bulk material's, and lack a thin layer's confinement, though a monolayer's are those of the lone sheet. A crystal's have r²SCAN's shift from spin–orbit coupling, which nothing else has, and a glass's lie in the tails of its bands. No energy has vibrations or temperature.", "known_errors": "Against 10 measured activation energies of H₂'s reaction with dangling bonds and of the H's loss, with zero-point terms, HSE06 was 0.35 eV off on average (16% of their size). That missed our marks, but beat predicting no change between like cases. The others' mean misses were: HISS 0.36 eV (17%), r²SCAN 0.39 eV (18%). At the Si and Ge of a channel, its barriers counted from H₂ in the gas were on average 0.33 eV too low (21%), and its energies to free an H atom 0.48 eV too high (18%). Some of the measured barriers count from H₂ dissolved in the oxide, which could move that first error by 0.1 eV (6%) either way. Those are all in Si, SiGe, SiC or SiO₂, and no other material's, passivant's or step's energy was checked. r²SCAN's anharmonic X–H stretches were on average 2.6% from 12 measured ones, some of them on free surfaces. That failed our check, as it did no better between like cases than predicting no change. Against 10 measured levels of dangling bonds at Si and SiC under SiO₂, HSE06 was 0.58 eV off on average (28% of the gap). That failed our check, as it did no better between like cases than predicting no change. On Si its +1/0 levels were on average 0.31 eV too low (28%), and its 0/−1 levels 0.13 eV too high (12%). On SiC those of a C adatom over a second-layer C, which may not be the measured centre, were 2.01 eV too high (62%). On the hollow site, which was tried afterwards, its +1/0 level was 0.43 eV too low (13%), and its 0/−1 level 0.92 eV too high (28%). Against 46 measured levels of main-group defects in bulk crystals, placed in the middle of such stacks' channels, HSE06 gave a value for 43, and was 0.13 eV off on average (7% of the gap). That missed our marks, but beat predicting no change between like cases. Against 24 measured levels of transition metals placed likewise, HSE06 was 0.18 eV off on average (13% of the gap). That passed our check. Against 9 measured levels in insulators, which are less surely assigned, HSE06 gave a value for 7, and was 0.54 eV off on average (8% of the insulator's calculated gap), mostly too low. That missed our marks, but beat predicting no change between like cases. Against 36 measured valence offsets at insulators, HSE06 was 0.73 eV off on average (36% of their size), mostly too low. That missed our marks, but beat predicting no change between like cases. HSE06's isotropic hyperfine couplings were a median of 22% from 9 measured ones. That missed our marks, but beat predicting no change between like cases. This stack's HSE06 barrier for holes from 4H-SiC into amorphous SiO₂, at its (0001) face, is 0.30 eV (11%) under the median of 4 laboratories' measurements, which span 1.1 eV. This stack's HSE06 barrier for electrons from the valence edge of 4H-SiC into amorphous SiO₂, at its (0001) face, is 1.05 eV (18%) under one laboratory's measurement. A 4×4 k-mesh moved r²SCAN's formation energies of seven defects by up to 0.03 eV (about 1%) in a stack on Si that is 12 Å wide, and a Si vacancy's by 0.18 eV (about 5%) in one of 11 Å. The search for forms had one round unless the method says two, and it can miss a lower one, above all in a glass. After one round, a harder search put some charge over 0.1 eV lower in r²SCAN in 18 of 70 random defects, by 0.55 eV on average (19% of those formation energies) and up to 1.3. After two, a third round did so in 8 of 50 others, by 0.47 eV on average (23% of those formation energies) and up to 1.0. A state with fewer than two unpaired electrons had our DFT code's light search for lower electronic states, and its standard one lowered none of 180 such states. In 139 defects, VASP's r²SCAN levels on the same structures differed by 0.02 eV on average (0.8% of the first layer's HSE06 gap). In 73 cases drawn at random, a wider search from another seed found a passivated form over 0.1 eV lower in r²SCAN for 21, by up to 3.44 eV (74% of its binding energy). In 69 cases, VASP's r²SCAN binding energy on the same structures differed by 0.03 eV on average (0.5%).", "notes": ["The stack was built round an H atom at this site, so a larger passivant may have less room than one that was there as the insulator grew.", "In each charge the search preferred forms in which the passivant stays as a cap on that atom. One with other bonds can be lower.", "Where a charge has rebonded, that goes into its binding and reaction energies too.", "At a level outside the gap of 4H-SiC, one of the two charges would in time give its carrier to those bands. It stays at the defect here, since this thin cell's gap is wider or its own atoms hold it.", "With the passivant: In HSE06's charge +2 and +1 every held start rebonded, so that the defect left the site at which it was made, or spread into the glass. A level to a charge that stayed includes that rearrangement, which needn't be undone when the carrier returns.", "With the passivant: The defect may have further levels in its own layer's wider gap, since a charge whose orbital lies in the bands of 4H-SiC can't be kept on it here.", "With the passivant: HSE06's charge +2 has opposed spins, and is a broken-symmetry state.", "With the passivant: In charge +2 it lies 0.5 Å into the amorphous SiO₂ from interface 1, the Si face, (0001), of 4H-SiC under SiO₂.", "With the passivant: In charge +1 it lies 0.5 Å into the amorphous SiO₂ from interface 1, the Si face, (0001), of 4H-SiC under SiO₂.", "With the passivant: In charge 0 it lies 0.4 Å into the amorphous SiO₂ from interface 1, the Si face, (0001), of 4H-SiC under SiO₂."], "conventions": "Edges, levels and orbitals count from each functional's own valence edge of 4H-SiC, where that layer comes nearest to the bare defect. A built-in field makes that edge vary with depth, which moves any energy that changes the charge. A binding energy is what it takes to remove the passivant, and a reaction energy is negative where passivation gives energy off. An energy at an edge or at mid-gap has the Fermi level there in 4H-SiC, and each defect in its lowest held charge. Atoms keep their numbers in the clean stack, added ones follow those, and z runs across the layers. Each near atom is at its periodic image nearest the defect, so a bond may cross the cell's edge. An IAO charge is an atom's charge in our DFT code's intrinsic atomic orbitals.", "band_edges_eV": {"HSE06": {"4H-SiC": {"valence": 0.0, "conduction": 3.13}, "amorphous SiO₂": {"valence": -2.52, "conduction": 4.95}}, "HISS": {"4H-SiC": {"valence": 0.0, "conduction": 3.67}, "amorphous SiO₂": {"valence": -2.87, "conduction": 5.67}}, "TASK": {"4H-SiC": {"valence": 0.0, "conduction": 2.96}, "amorphous SiO₂": {"valence": -2.3, "conduction": 6.19}}, "r²SCAN": {"4H-SiC": {"valence": 0.0, "conduction": 2.6}, "amorphous SiO₂": {"valence": -2.1, "conduction": 4.26}}, "G₀W₀ from HSE06, in the bulk crystal, on HSE06's scale, with no like correction to the defect's levels": {"known_error": "G₀W₀'s edges aren't shown to be better than the hybrids'. It has no vertex terms or vibrations, its gap of Si is 1.41 eV, or 26% over the 1.12 measured at room temperature, and a start from r²SCAN made seven crystals' gaps 6 to 15% narrower.", "4H-SiC": {"valence": -0.68, "conduction": 3.01}}}, "binding_energy_eV": {"against a free NH₂ radical": {"with both in charge +1": {"HSE06": 2.3, "HISS": 2.59, "r²SCAN": 2.5}, "with both in charge 0": {"HSE06": 3.19, "HISS": 3.26, "r²SCAN": 3.22}, "at the valence edge": {"HSE06": 2.3, "HISS": 2.59, "r²SCAN": 2.5}, "at mid-gap": {"HSE06": 3.19, "HISS": 3.26, "r²SCAN": 3.22}, "at the conduction edge": {"HSE06": 3.19, "HISS": 3.26, "r²SCAN": 3.22}}}, "reaction_energy_at_mid-gap_eV": {"exchanging atoms with N₂ molecules and H₂ molecules": {"HSE06": -1.71, "HISS": -1.91, "r²SCAN": -1.74}, "from NH₃, giving off 1/2 H₂": {"HSE06": -0.6, "HISS": -0.68, "r²SCAN": -0.75}}, "effect on the gap of 4H-SiC": {"bare, it has a deep level in the gap; with the passivant, it has a deep level in the gap, with a charge that has rebonded": ["HSE06", "HISS", "TASK", "r²SCAN"]}, "lowest_held_charges_as_the_Fermi_level_rises_through_that_gap": {"bare": {"HSE06": ["+1", "0"], "HISS": ["+1", "0"], "TASK": ["+1", "0"], "r²SCAN": ["+1", "0"]}, "passivated": {"HSE06": ["+1", "0"], "HISS": ["+1", "0"], "TASK": ["+1", "0"], "r²SCAN": ["+1", "0"]}}, "charge_transition_levels_eV": {"bare": {"+1/0": {"HSE06": 1.48, "HISS": 1.66, "TASK": 1.17, "r²SCAN": 1.05}, "0/−1": {"HSE06": 3.35, "HISS": 3.95, "TASK": 3.08, "r²SCAN": 2.87}}, "passivated": {"+2/+1": {"HSE06": -0.55, "HISS": -0.64}, "+1/0": {"HSE06": 0.58, "HISS": 0.99, "TASK": 0.3, "r²SCAN": 0.33}}}, "agreement_of_the_functionals": {"spread_of_the_binding_energy_at_mid-gap": "0.07 eV, or 2% of HSE06's binding energy", "all_give_the_reaction_with_the_elements_one_sign": true}, "bare_at_mid-gap_in_HSE06": [{"charge": "0", "net_spin_moment_mu_B": 1, "atoms": [{"atom": "C169", "bonds_angstrom": {"C153": 1.575, "C152": 1.575, "C155": 1.578}, "bond_angles_degrees": [117.2, 117.7, 117.8], "iao_charge": 0.01, "iao_charge_in_the_clean_stack": -0.1}], "largest_move_of_a_host_atom_angstrom": {"within 5 Å": 0.17, "beyond": 0.01}, "hirshfeld_spins": {"C169": 0.57}, "hyperfine_couplings_MHz": [{"atom": "C169", "isotope": "C-13", "isotropic": 177.4, "principal_values": [105.4, 105.4, 321.3]}, {"atom": "Si137", "isotope": "Si-29", "isotropic": -73.7, "principal_values": [-85.5, -68.0, -67.5]}, {"atom": "Si140", "isotope": "Si-29", "isotropic": -73.6, "principal_values": [-85.3, -68.1, -67.5]}, {"atom": "C153", "isotope": "C-13", "isotropic": -19.7, "principal_values": [-21.7, -20.1, -17.3]}], "localised_orbitals": [{"eV": 1.12, "spin": "up", "filling": 1.0, "share_on_the_near_atoms": 0.83, "largest_shares": {"C169": 0.44}}], "included_correction_for_periodic_images_eV": 0.0}], "passivated_in_HSE06": [{"charge": "+2", "net_spin_moment_mu_B": 0, "atoms": [{"atom": "N281", "bonds_angstrom": {"H283": 1.013, "H282": 1.016, "C169": 1.307}, "bond_angles_degrees": [117.8, 120.0, 121.5], "iao_charge": -0.4}, {"atom": "H282", "bonds_angstrom": {"N281": 1.016}, "iao_charge": 0.34}, {"atom": "H283", "bonds_angstrom": {"N281": 1.013}, "iao_charge": 0.34}, {"atom": "C169", "bonds_angstrom": {"N281": 1.307, "C155": 1.515, "C152": 1.518}, "bond_angles_degrees": [115.5, 116.0, 127.2], "iao_charge": 0.27, "iao_charge_in_the_clean_stack": -0.1}, {"atom": "C153", "bonds_angstrom": {"Si170": 1.838, "Si167": 1.866, "Si138": 1.893}, "bond_angles_degrees": [116.0, 118.1, 118.4], "iao_charge": -0.69, "iao_charge_in_the_clean_stack": -0.8}], "new_bonds_angstrom": {"C169–N281": 1.31, "N281–H282": 1.02, "N281–H283": 1.01}, "broken_bonds_angstrom": {"C153–C169": 2.83}, "largest_move_of_a_host_atom_angstrom": {"within 5 Å": 0.61, "beyond": 0.09}, "hirshfeld_spins": {"C153": -0.21}, "localised_orbitals": [{"eV": -0.43, "spin": "down", "filling": 0.0, "share_on_the_near_atoms": 0.4, "largest_shares": {"C153": 0.34, "C156": 0.08}}, {"eV": 0.4, "spin": "up", "filling": 0.0, "share_on_the_near_atoms": 0.62, "largest_shares": {"C153": 0.53}}, {"eV": 2.52, "spin": "down", "filling": 0.0, "share_on_the_near_atoms": 0.82, "largest_shares": {"C169": 0.35, "N281": 0.13}}], "included_correction_for_periodic_images_eV": 0.32}, {"charge": "+1", "net_spin_moment_mu_B": 1, "atoms": [{"atom": "N281", "bonds_angstrom": {"H283": 1.012, "H282": 1.014, "C169": 1.305}, "bond_angles_degrees": [118.4, 120.1, 121.3], "iao_charge": -0.4}, {"atom": "H282", "bonds_angstrom": {"N281": 1.014}, "iao_charge": 0.34}, {"atom": "H283", "bonds_angstrom": {"N281": 1.012}, "iao_charge": 0.34}, {"atom": "C169", "bonds_angstrom": {"N281": 1.305, "C155": 1.518, "C152": 1.518}, "bond_angles_degrees": [115.4, 115.8, 127.1], "iao_charge": 0.28, "iao_charge_in_the_clean_stack": -0.1}, {"atom": "C153", "bonds_angstrom": {"Si170": 1.824, "Si167": 1.839, "Si138": 1.852}, "bond_angles_degrees": [113.5, 115.1, 117.2], "iao_charge": -0.88, "iao_charge_in_the_clean_stack": -0.8}], "new_bonds_angstrom": {"C169–N281": 1.3, "N281–H282": 1.01, "N281–H283": 1.01}, "broken_bonds_angstrom": {"C153–C169": 2.72}, "largest_move_of_a_host_atom_angstrom": {"within 5 Å": 0.61, "beyond": 0.09}, "hirshfeld_spins": {"C153": 0.57}, "hyperfine_couplings_MHz": [{"atom": "C153", "isotope": "C-13", "isotropic": 87.8, "principal_values": [24.2, 24.3, 215.0]}, {"atom": "Si167", "isotope": "Si-29", "isotropic": 36.5, "principal_values": [33.8, 36.9, 38.6]}, {"atom": "Si170", "isotope": "Si-29", "isotropic": 34.7, "principal_values": [33.0, 34.6, 36.5]}, {"atom": "Si138", "isotope": "Si-29", "isotropic": 32.3, "principal_values": [30.4, 31.9, 34.6]}], "localised_orbitals": [{"eV": 1.55, "spin": "down", "filling": 0.0, "share_on_the_near_atoms": 0.65, "largest_shares": {"C153": 0.5}}, {"eV": 2.95, "spin": "up", "filling": 0.0, "share_on_the_near_atoms": 0.81, "largest_shares": {"C169": 0.35, "N281": 0.13}}, {"eV": 3.02, "spin": "down", "filling": 0.0, "share_on_the_near_atoms": 0.74, "largest_shares": {"C169": 0.31, "N281": 0.11}}], "included_correction_for_periodic_images_eV": 0.12}, {"charge": "0", "net_spin_moment_mu_B": 0, "atoms": [{"atom": "N281", "bonds_angstrom": {"H283": 1.007, "H282": 1.007, "C169": 1.428}, "bond_angles_degrees": [110.2, 113.4, 114.0], "iao_charge": -0.62}, {"atom": "H282", "bonds_angstrom": {"N281": 1.007}, "iao_charge": 0.29}, {"atom": "H283", "bonds_angstrom": {"N281": 1.007}, "iao_charge": 0.29}, {"atom": "C169", "bonds_angstrom": {"N281": 1.428, "C152": 1.638, "C155": 1.643, "C153": 1.694}, "bond_angles_degrees": [102.6, 103.5, 110.4, 111.0, 114.4, 114.5], "iao_charge": 0.2, "iao_charge_in_the_clean_stack": -0.1}], "new_bonds_angstrom": {"C169–N281": 1.43, "N281–H282": 1.01, "N281–H283": 1.01}, "largest_move_of_a_host_atom_angstrom": {"within 5 Å": 0.13, "beyond": 0.05}, "included_correction_for_periodic_images_eV": 0.0, "near_atoms_angstrom": {"N281": [0.16, -0.16, 0.13], "H282": [0.49, 0.68, 0.57], "H283": [-0.67, -0.5, 0.59], "C169": [0.01, -0.03, -1.29], "C155": [1.51, 0.45, -1.76], "C152": [-0.4, -1.54, -1.77], "C153": [-1.16, 1.09, -1.77], "O233": [1.85, 2.35, 0.4], "O225": [-2.96, 0.46, 0.5], "O241": [-0.99, 2.89, 0.4], "O280": [1.8, 0.36, 2.52], "O264": [-2.32, -2.1, 0.4], "Si172": [2.92, -0.7, -1.08], "Si177": [0.8, -2.91, -1.13], "O249": [-0.57, 1.56, 2.78], "Si173": [2.02, 2.22, -1.23], "Si166": [-2.14, -2.14, -1.25], "O234": [3.18, -0.62, 0.54], "Si214": [-3.37, -1.03, 1.06], "Si190": [0.69, 0.9, 3.57], "Si140": [1.66, 0.5, -3.67], "Si137": [-0.44, -1.68, -3.68], "Si138": [-1.28, 1.22, -3.68]}}], "hydrogen's_vibrations_in_r²SCAN": {"charge": "0", "stretches_with_only_that_bond's_atoms_moving_per_cm": [{"bond": "N281–H283", "length_angstrom": 1.01, "with_H": {"harmonic": 3574, "anharmonic_fundamental": 3431}, "with_D": {"harmonic": 2612, "anharmonic_fundamental": 2535}}]}, "higher_forms_with_the_passivant": {"charge 0": {"r²SCAN": [{"eV_higher": 0.09, "net_spin_moment_mu_B": 0, "new_bonds_angstrom": {"C169–N281": 1.44, "N281–H282": 1.01, "N281–H283": 1.01}}, {"eV_higher": 0.18, "net_spin_moment_mu_B": 0, "new_bonds_angstrom": {"C169–N281": 1.43, "N281–H282": 1.01, "N281–H283": 1.01}}]}}, "charges_tried_and_not_held_with_the_passivant": {"TASK": {"+2": "a hole lay in the stack's own filled states, wholly or in part"}, "r²SCAN": {"+2": "a hole lay in the stack's own filled states, wholly or in part"}}, "run_times": ["r²SCAN relaxation in our DFT code, 4 runs (279 to 280 atoms): 35 to 208 s each on 16 vCPUs (AMD EPYC, Intel Xeon).", "search of the defect's forms with the learned potential PET-MAD, 3 runs (279 to 282 atoms): 244 to 616 s each on 16 vCPUs (AMD EPYC, Intel Xeon).", "r²SCAN single point with a search for lower states in our DFT code, 4 runs (279 to 280 atoms): 97 to 285 s each on 16 vCPUs (AMD EPYC, Intel Xeon).", "r²SCAN rough single points on the proposed forms in our DFT code, 5 runs (279 to 282 atoms): 21 to 113 s each on 16 vCPUs (AMD EPYC, AMD EPYC 9755, Intel Xeon).", "HSE06 relaxation in our DFT code (280 atoms): 266 s on 16 vCPUs (AMD EPYC).", "HSE06 single point with a search for lower states in our DFT code, 4 runs (279 to 280 atoms): 32 to 41 s each on one H200.", "HSE06 relaxation in our DFT code, 3 runs (279 atoms): 14 to 23 s each on one H200.", "HISS single point with a search for lower states in our DFT code, 4 runs (279 to 280 atoms): 43 to 75 s each on one H200.", "TASK single point with a search for lower states in our DFT code, 4 runs (279 to 280 atoms): 117 to 280 s each on 16 vCPUs (AMD EPYC, Intel Xeon).", "r²SCAN relaxation in our DFT code, 16 runs (282 atoms): 12 to 35 s each on one H100.", "relaxations with a learned potential, and not DFT, 6 runs (282 atoms): 5 to 11 s each on one shared H100.", "r²SCAN single point with a search for lower states in our DFT code, 6 runs (282 atoms): 12 to 31 s each on one H100.", "HSE06 relaxation in our DFT code, 3 runs (282 atoms): 22 to 30 s each on one H100.", "HSE06 single point with a search for lower states in our DFT code, 3 runs (282 atoms): 32 to 88 s each on one H100.", "HISS single point with a search for lower states in our DFT code, 3 runs (282 atoms): 57 to 71 s each on one H100.", "TASK single point with a search for lower states in our DFT code, 3 runs (282 atoms): 15 to 21 s each on one H100.", "r²SCAN displacements of hydrogen in our DFT code (282 atoms): 297 s on 16 vCPUs (Intel Xeon 6975P-C)."]}